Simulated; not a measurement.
{"formula": "Cs2VI2Cl4", "space_group": "Immm", "property": "refractive index and optical absorption", "method": {"name": "r²SCAN+U+rVV10 by independent particles, moved to HSE06's gap, without excitons, local fields, phonons or spin–orbit coupling", "program": "dft", "known_error": "In our test on PbTe, whose gap spin–orbit coupling nearly closes, this method falsely made it a solar cell of 28% efficiency."}, "notes": ["Spin–orbit coupling, which is left out, may change the gap and this spectrum.", "HSE06 can hold up moments and open a false gap in a compound that is really a metal, as many with one d electron or a mixed valence are.", "The onsets share the error of HSE06's gap. In our tests on 44 magnetic insulators of 3d metals, HSE06 missed the measured gap, mostly an edge of absorption, by 0.7 eV on average, and was usually too wide.", "The remaining notes are on the crystal's structure and ground state.", "The ground state's two gaps alone don't show whether spin–orbit coupling has inverted the bands.", "In our tests on five chlorides and bromides, the gap in r²SCAN with a U was up to 1.5 eV too narrow.", "With spin–orbit coupling a gap in r²SCAN+U+rVV10 is usually too narrow, unless the bands are inverted, so it needn't be nearer the real one than the gap without.", "r²SCAN+U+rVV10 can choose the wrong magnetic order, or give one to a crystal that really has none.", "A U can give moments to a compound with one d electron that really has none, as it does the metal SrVO₃, and VO₂, whose ions really pair.", "With a U, an order of the d orbitals can distort a crystal far more than it really does."], "caution": "Some of these results are doubtful; see the notes after them.", "structure": {"cell": {"a": 7.756, "b": 7.764, "c": 9.811}, "sites": [["Cs", "4i", 0, 0, 0.2502], ["V", "2b", 0, 0.5, 0.5], ["I", "4j", 0.5, 0, 0.2813], ["Cl", "8n", 0.2881, 0.209, 0]], "relaxed_in": "r²SCAN+U+rVV10 (U = 1 eV on V)", "starting_structure": "a calculated one from the Alexandria database"}, "values": {"refractive_index_at_long_wavelengths": 2.14, "electronic_permittivity": 4.58, "refractive_index_at_589_nm": 1.64, "refractive_index_at_589_nm_by_polarisation": {"along a": 1.74, "along b": 1.82, "along c": 1.58}, "birefringence_at_long_wavelengths": 0.226, "birefringence_at_589_nm": 0.242, "abbe_number": null, "onset_of_direct_absorption_at_1_per_μm_eV": 1.54, "onset_above_band_gap_eV": 0.21, "onset_of_direct_absorption_at_10_per_μm_eV": 1.81, "direct_absorption_at_589_nm_per_μm": 13, "efficiency_of_an_ideal_solar_cell_0.5_μm_thick_by_direct_absorption_percent": 26.7}, "ground_state": {"method": "r²SCAN+U+rVV10", "program": "dft", "energy_above_hull_meV_per_atom": 95, "magnetic_order": "ferromagnetic", "kind_of_order_is_decided_in_this_method": false}, "notes_on_the_results": {"notes": ["Spin–orbit coupling takes much of r²SCAN+U+rVV10's gap, so this spectrum, which lacks it, may be far from the real one.", "Every transition is moved up by 0.83 eV, which makes the least direct gap 1.42 eV, as in HSE06. The band gap in HSE06 is 1.34 eV, and without a phonon or the flip of a spin nothing is absorbed between the two.", "The transition across r²SCAN+U+rVV10's least direct gap, at Γ, is forbidden or nearly so: its Kane energy 2|p|²/m is under 0.01 eV. The first transition at that point whose mean Kane energy is 1 eV or more lies 2.03 eV higher.", "The polarisations' onsets lie close together: their spread, from where one reaches 1 per μm to where all do, is 0.07 eV.", "Up to 8 eV, the mean ε₂, smoothed by 0.1 eV, has 6 peaks, of which the lowest in energy and the most prominent are 3.4 at 1.9 eV, 1.3 at 2.8 eV, 4.2 at 3.9 eV and 2.1 at 6.5 eV.", "Light of 589 nm lies above the direct gap, so the index there is the real part of a complex one, which we haven't tested and which can change fast with the wavelength. The mean index doesn't rise from 656 nm to 486, where it is 2.50 and 2.14, so it has no Abbe number.", "Sunlight (AM1.5G) offers 35.1 mA/cm² above the band gap of 1.34 eV, of which a film 500 nm thick on a mirror, with no reflection at its front, absorbs 28.0 by direct transitions. With only the radiative loss of a perfect absorber with that gap, a film's efficiency would be 26.7%. That is as uncertain as the absorption near the edge.", "The shift exceeds the gap that it corrects, so the strength of the absorption near the edge is uncertain. Where that absorption is strong, the index is uncertain too, even at long wavelengths. In a magnet one shift for all transitions is crude, and those within an ion's own shell, which colour many such crystals, are missing. If p, d or f levels of I form a band edge, spin–orbit coupling mixes them, which can brighten a weak or forbidden transition, though not one that parity forbids.", "The remaining notes are on the crystal's structure and ground state.", "The crystal's structure is within 0.1 Å of space group I4/mmm.", "The crystal's relaxation began in space group I4/mmm with 9 atoms in the primitive cell, and didn't keep that symmetry.", "The magnetic order is undecided, since the lowest states are too close to rank with confidence. The spins lie 7.4 Å or more apart and hardly couple, so they would be paramagnetic at all but the lowest temperatures.", "The gap depends on the order: in r²SCAN+U+rVV10 and on the same k-points, another state, with opposed spins and no net moment, has a gap that is 0.08 eV wider."]}, "run_times": {"this_property": ["HSE06 single point with band energies (9 atoms, 3×3×3 k-mesh, bands at 5 k-points, spin-polarised): 35 s on 16 vCPUs (Intel Xeon).", "r²SCAN+U+rVV10 single point with independent-particle optics (9 atoms, 128 k-points, 104 bands, k·p interpolation between the k-points, spin-polarised): 53 s on 16 vCPUs (Intel Xeon).", "r²SCAN+U+rVV10 single point with independent-particle optics (9 atoms, 128 k-points, 1 k-point for the optics, 21 empty bands, spin-polarised): 34 s on 16 vCPUs (Intel Xeon).", "Together these used 33 vCPU-minutes."]}}